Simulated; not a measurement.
{"formula": "Zr11Os4", "space_group": "Fm-3m", "property": "Bader charges", "method": {"name": "r²SCAN, with Bader's analysis of the density", "program": "our DFT code", "known_error": "In our tests on over 100 crystals, our DFT code's and VASP's mean charges of an element differed by 0.01 e in the median, and by about 0.3 e at most, in perchlorates, where our DFT code's match a calculation with all the electrons."}, "notes": ["Sites are numbered by element in the order of the structure's list, and are given only where an element's atoms differ by 0.05 e or more.", "A Bader charge is not an oxidation state: in a salt it's usually smaller, and in an alloy it also counts how the atoms share the space.", "Our own script averages the atoms' charges, and gives any maximum of the density on a bond between two like atoms of a non-metal or metalloid to those atoms.", "Electrons between the atoms, as in an electride, count as an atom's unless the density has a maximum there.", "The values leave out spin–orbit coupling."], "caution": "The crystal's structure or ground state is in some doubt; see the notes after the results.", "values": {"mean_charges_e": {"Zr": 1.1, "Os": -3.01}, "charges_of_unlike_sites_e": {"Zr1": 1.18, "Zr2": 1.0, "Zr3": 1.13, "Os1": -3.1, "Os2": -3.08, "Os3": -2.99}, "mean_basin_volumes_Å3": {"Zr": 16.4, "Os": 31.3}}, "structure": {"cell": {"a": 13.474}, "sites": [["Zr", "24e", 0.2, 0, 0], ["Zr", "32f", 0.163, 0.163, 0.163], ["Zr", "32f", 0.3833, 0.3833, 0.3833], ["Os", "4a", 0, 0, 0], ["Os", "4b", 0.5, 0.5, 0.5], ["Os", "24d", 0, 0.25, 0.25]], "relaxed_in": "r²SCAN", "starting_structure": "a calculated one from the Materials Project"}, "ground_state": {"method": "r²SCAN", "program": "our DFT code", "energy_above_hull_meV_per_atom": 6, "magnetic_order": "ferrimagnetic", "kind_of_order_is_decided_in_this_method": false}, "notes_on_the_results": {"notes": ["The remaining notes are on the crystal's structure and ground state.", "The magnetic order is undecided, since the lowest states are too close to rank with confidence. DFT often gives a metal weak moments that the real one lacks, so this one's may not be real."]}, "run_times": {"this_property": ["Our DFT code, r²SCAN single point with Bader charges (30 atoms, 6×6×6 k-mesh, spin-polarised): 1.9 min on 16 vCPUs (Intel Xeon)."]}}